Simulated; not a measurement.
{"material": "TiC", "space_group": "Fm-3m (225)", "method": "Plane-wave PAW DFT in our DFT code, on a perfect, fully ordered crystal, which may really be disordered, or stable only at another pressure or temperature. The main method, r²SCAN, relaxed it at 0 K within its space group, and searched its primitive cell for a lower electronic or magnetic state. Its Fermi surface is in r²SCAN, PBEsol, LAK (the meta-GGA of Lebeda, Aschebrock and Kümmel) and HSE06, all from that structure and any moments, with no further search. Spin–orbit coupling is left out unless it's named. The interpolated bands were cut into sheets at a row of energies, for a thermal mean at 295 K, and Chambers's formula was summed over the electrons' semiclassical orbits on them, without magnetic breakdown. Except in any section on phonons, the scattering isn't calculated. Every state is assumed to have either the same mean free path λ or the same relaxation time, whose size then cancels from the weak-field Hall coefficient.", "definitions": "The Hall tensor R is that of E = (R B) × J, and is negative for electrons. Its mean is a third of its trace. The Hall density is 1/|eR|, from that mean, and counts the carriers only for a single round pocket. ρλ is the resistivity times an equal path, and its mean is that of the mean conductivity. The Hall mobility is the size of the mean R over the mean resistivity, so in an anisotropic metal it mixes directions. It's left out where the anisotropy is extreme, or puts it above the mobility for every choice of axes. The ballistic conductance is per area of the named plane. x lies along a, y in the plane of a and b, and z at right angles to both.", "tests": "Our tests, as shares of a Hall tensor's largest component (or of 0.5e-10 m³/C, if that is more), for assumed scattering: in the main method, finer meshes and sheets moved about 4,000 metals' tensors at 0 K by a median 0.3%, about one in 100 by over 10%, and the worst by 56%. Our own sum over the triangles stands in for the orbits where the usual sheets failed, where ρλ differs over tenfold between directions, or where the tensors at 0 and 295 K lie very far apart. In PBEsol, VASP with BoltzTraP2 repeated 131 cells of up to 8 atoms within a median 2.5% for equal paths and 5% for equal times, though a tenth were over about 20% off, and the worst 73%. The finer settings moved the mean transverse magnetoresistance at 100 T nm by a median 0.3% of itself and up to 20%, where it's over 0.001%. HSE06's k-mesh is twice as coarse as the others', and neither it nor the phonons' meshes were tested.", "lab_check": "Our Hall coefficients missed their lab check, which was fixed beforehand for equal paths. In 15 nonmagnetic compounds at room temperature, two of them silicides and none an aluminide, the main method's differed from the measured ones by a median 59%, with one sign wrong, and 5 of 14 elements' signs were wrong too. For equal times the compounds' differed by 57%, with no sign wrong. With the phonons' own scattering they differed by 39%, with no sign wrong, in the 14 that gave a value. Most of the measurements are of films or were read off figures, and three doubtful ones were left out. Other studies of three of our worst misses, which we looked for only afterwards, differ from those used by up to tenfold and lie nearer to ours, so these figures may overstate our errors up to twofold.", "series": ["The C–Ti system: Hall coefficients", "Crystals in Fm-3m with 1 C and 1 X in the primitive cell: Hall coefficients"], "doubts": ["Some of these results are doubtful; see the notes after them."], "with_the_phonons'_scattering": {"method": "The linearised Boltzmann equation was solved at 295 K, at each functional's own 0 K lattice and without spin–orbit coupling, with harmonic phonons and their couplings from density-functional perturbation theory. It leaves out thermal expansion, anharmonicity, defects and all other scattering. The mean free path is ρλ over the resistivity, averaged over three axes.", "doubts": ["Some of these results are doubtful; see the notes after them."], "by_method": {"r²SCAN": {"Hall_coefficient_1e-10_m3_C": 0.791, "resistivity_uohm_cm": 11.5, "mean_free_path_nm": 20.3, "Hall_mobility_cm2_V_s": 6.9, "cell_lengths_A": [4.328, 4.328, 4.328]}, "PBEsol": {"Hall_coefficient_1e-10_m3_C": 0.408, "resistivity_uohm_cm": 12.1, "mean_free_path_nm": 19.2, "Hall_mobility_cm2_V_s": 3.4, "cell_lengths_A": [4.293, 4.293, 4.293]}, "RPBE": {"Hall_coefficient_1e-10_m3_C": 0.663, "resistivity_uohm_cm": 13.7, "mean_free_path_nm": 17.1, "Hall_mobility_cm2_V_s": 4.8, "cell_lengths_A": [4.359, 4.359, 4.359]}}, "the_resistivity's_lab_check": "This method missed its lab check. At room temperature the main method differed from the measured phonon-limited resistivities of 10 compounds by a factor of 1.6 on average (7 too low). Studies of one compound can differ by 70%. It differed from 16 less certain values, most of which include defects' resistance, by a factor of 1.9 on average (15 too low).", "notes_on_the_results": {"doubts": ["In PBEsol the program puts the Hall tensor's numerical error at over 5%."]}}, "Hall_coefficient_at_295_K_for_assumed_scattering_1e-10_m3_C": {"r²SCAN": {"equal_mean_free_paths": -4.26, "equal_relaxation_times": -0.921}, "PBEsol": {"equal_mean_free_paths": -4.77, "equal_relaxation_times": -0.945}, "LAK": {"equal_mean_free_paths": -3.81, "equal_relaxation_times": -1.16}, "HSE06": {"equal_mean_free_paths": -3.65, "equal_relaxation_times": -1.56}}, "its_mean_for_equal_paths": {"sign": "All 4 methods with a value have it negative, though they share that assumption.", "range_across_methods_1e-10_m3_C": 1.12, "as_percent_of_their_mean_size": 27.0}, "by_band_in_r²SCAN_for_equal_paths": {"about": "The bands near the Fermi level, upwards in energy, but for those with next to no part. Two that a screw axis sticks together on a face of the zone count as one.", "bands": [{"percent_of_the_conductivity": 8.2, "part_of_the_mean_Hall_coefficient_1e-10_m3_C": 1.42}, {"percent_of_the_conductivity": 15.4, "part_of_the_mean_Hall_coefficient_1e-10_m3_C": 2.16}, {"percent_of_the_conductivity": 17.4, "part_of_the_mean_Hall_coefficient_1e-10_m3_C": 2.2}, {"percent_of_the_conductivity": 58.9, "part_of_the_mean_Hall_coefficient_1e-10_m3_C": -10.0}]}, "magnetoresistance": {"about": "The rise of the resistivity in a field, in % and to no finer than 0.001, for equal paths. It depends only on the field times the path. A mean is over fields and currents along x, y and z. These values have no lab check.", "transverse_mean": {"r²SCAN": {"100 T nm": 1.1, "1000 T nm": 52.0}, "PBEsol": {"100 T nm": 1.3, "1000 T nm": 55.0}, "LAK": {"100 T nm": 1.0, "1000 T nm": 50.0}, "HSE06": {"100 T nm": 1.0, "1000 T nm": 51.0}}, "longitudinal_mean": {"r²SCAN": {"100 T nm": 0.095, "1000 T nm": 1.9}, "PBEsol": {"100 T nm": 0.14, "1000 T nm": 3.1}, "LAK": {"100 T nm": 0.088, "1000 T nm": 1.7}, "HSE06": {"100 T nm": 0.088, "1000 T nm": 1.6}}}, "Fermi_surface": {"r²SCAN": {"rho_lambda_1e-16_ohm_m2": 23.3, "mean_speed_1e5_m_s": 6.95, "ballistic_conductance_1e15_S_m2": {"(001)": 0.303, "(110)": 0.319, "(111)": 0.333}}, "PBEsol": {"rho_lambda_1e-16_ohm_m2": 23.5, "mean_speed_1e5_m_s": 6.14, "ballistic_conductance_1e15_S_m2": {"(001)": 0.304, "(110)": 0.319, "(111)": 0.328}}, "LAK": {"rho_lambda_1e-16_ohm_m2": 23.0, "mean_speed_1e5_m_s": 7.35, "ballistic_conductance_1e15_S_m2": {"(001)": 0.306, "(110)": 0.323, "(111)": 0.337}}, "HSE06": {"rho_lambda_1e-16_ohm_m2": 23.6, "mean_speed_1e5_m_s": 8.82, "ballistic_conductance_1e15_S_m2": {"(001)": 0.298, "(110)": 0.315, "(111)": 0.329}}}, "at_0_K": {"Hall_coefficient_1e-10_m3_C": {"r²SCAN": {"equal_mean_free_paths": -4.27, "equal_relaxation_times": -0.962}}, "largest_change_of_a_component_with_finer_meshes_and_sheets_in_r²SCAN": {"equal_mean_free_paths": {"1e-10_m3_C": 0.008, "percent_of_the_largest_component": 0.2}, "equal_relaxation_times": {"1e-10_m3_C": 0.002, "percent_of_the_largest_component": 0.2}}}, "copper_calculated_likewise": {"Hall_coefficient_at_295_K_1e-10_m3_C": {"with_the_phonons'_scattering": {"r²SCAN": -0.399, "PBEsol": -0.389, "RPBE": -0.477}, "equal_mean_free_paths": {"r²SCAN": -0.357, "PBEsol": -0.358, "LAK": -0.35, "HSE06": -0.375}, "equal_relaxation_times": {"r²SCAN": -0.452, "PBEsol": -0.453, "LAK": -0.444, "HSE06": -0.472}}, "transverse_magnetoresistance_at_100_T_nm_percent": {"r²SCAN": 0.027, "PBEsol": 0.027, "LAK": 0.027, "HSE06": 0.028}}, "structure_in_r²SCAN": {"conventional_cell": {"lengths_A": [4.3276, 4.3276, 4.3276], "angles_deg": [90.0, 90.0, 90.0]}, "primitive_vectors_A": [[0.0, 2.1638, 2.1638], [2.1638, 0.0, 2.1638], [2.1638, 2.1638, 0.0]], "fractional_sites": [["Ti", 0.0, 0.0, 0.0], ["C", 0.5, 0.5, 0.5]]}, "notes_on_the_results": {"doubts": ["The mean Hall coefficient's sign depends on the scattering: r²SCAN's for equal paths is the opposite of that for the phonons' own scattering in r²SCAN, PBEsol and RPBE, and so may be wrong."]}, "run_times": ["r²SCAN relaxation of the crystal, with a search for lower electronic states, in our DFT code (2 atoms): 16 s on 16 vCPUs (AMD EPYC).", "r²SCAN Fermi sheets at 295 K, with their orbits in a magnetic field, in our DFT code (2 atoms): 76 s on 16 vCPUs (Intel Xeon).", "r²SCAN Fermi sheets at 0 K, with their orbits in a magnetic field, in our DFT code, 2 runs (2 atoms): 11 to 17 s each on 16 vCPUs (AMD EPYC, AMD EPYC 9755).", "PBEsol Fermi sheets at 295 K, with their orbits in a magnetic field, in our DFT code (2 atoms): 27 s on 16 vCPUs (Intel Xeon).", "LAK Fermi sheets at 295 K, with their orbits in a magnetic field, in our DFT code (2 atoms): 40 s on 16 vCPUs (Intel Xeon).", "HSE06 Fermi sheets at 295 K, with their orbits in a magnetic field, in our DFT code (2 atoms): 34 s on 16 vCPUs (Intel Xeon).", "r²SCAN phonons and their Hall coefficient, in our DFT code (2 atoms): 545 s on 32 vCPUs (AMD EPYC 9755).", "PBEsol relaxation of the crystal, with a search for lower electronic states, in our DFT code (2 atoms): 9 s on 32 vCPUs (AMD EPYC).", "PBEsol phonons and their Hall coefficient, in our DFT code (2 atoms): 724 s on 32 vCPUs (AMD EPYC).", "RPBE relaxation of the crystal, with a search for lower electronic states, in our DFT code (2 atoms): 9 s on 32 vCPUs (AMD EPYC).", "RPBE phonons and their Hall coefficient, in our DFT code (2 atoms): 688 s on 32 vCPUs (Intel Xeon)."]}